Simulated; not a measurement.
{"formula": "TlBiS2", "space_group": "R-3m", "property": "a U for most anions' p and metals' d shells, and the gap", "method": {"name": "ACBN0, starting from the crystal as relaxed in r²SCAN+rVV10", "program": "Octopus 16.4; Quantum ESPRESSO 7.5", "run_in": "PBEsol+U by ACBN0", "as_run": ["Octopus calculated a U, less its J, for each shell below, from its own orbitals and occupations by ACBN0, self-consistently in PBEsol, without spin or spin–orbit coupling and with no atom moved."], "by_quantity": ["band gap: PBEsol with ACBN0's U's"], "in_general": "ACBN0 gives most anions' p shells and most metals' filled or filling d shells a U, from their Hartree–Fock energy, self-consistently in PBEsol without spin–orbit coupling. Its orbitals aren't orthogonalised, which can change gaps by 1 eV. A magnet starts from its ground state's order, and its orbitals' states aren't searched. On 67 crystals, four magnetic, our tests missed measured gaps by 0.5 eV on average, and by up to 2.4. Octopus calculates the U's and the bands, and Quantum ESPRESSO checks the gap with the same U's. Our own scripts read the gaps from them."}, "notes": ["Octopus calculated a U, less its J, for each shell below, from its own orbitals and occupations by ACBN0, self-consistently in PBEsol, without spin or spin–orbit coupling and with no atom moved.", "Hubbard U: Bi 5d 15.60, Tl 5d 13.87 and S 3p 3.55 eV. No other shell gets one. A state counts towards a U by its share on that shell, so the U is smaller, often by half, where the shell's band mixes with another.", "The band edges were sought on the k-mesh, and at the ground state's own edges and nearest valleys."], "structure": {"cell": {"a": 4.095, "c": 22.098}, "sites": [["Tl", "3a", 0, 0, 0], ["Bi", "3b", 0, 0, 0.5], ["S", "6c", 0, 0, 0.2376]], "relaxed_in": "r²SCAN+rVV10", "starting_structure": "a measured one from the Crystallography Open Database"}, "values": {"band_gap_by_ACBN0_in_eV": 0.81, "mean_U_of_the_most_electronegative_anion's_p_shell_by_ACBN0_in_eV": 3.5}, "notes_on_the_results": {"notes": ["Band gap: those U's give 0.81 eV (Quantum ESPRESSO, which checks it, gives 0.81 eV). It is direct. In plain PBEsol, on the same structure, the gap is 0.32 eV."]}, "run_times": {"this_calculation": ["Octopus, PBEsol ACBN0 self-consistent DFT+U ground state with a second run without U (4 atoms, 32 k-points, 24×46×24 real-space grid): 2.9 min on 16 vCPUs (AMD EPYC)."]}}